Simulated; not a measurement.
{"formula": "LiTlMoF6", "space_group": "C2", "property": "band gap", "method": {"name": "HSE06, without phonons or spin–orbit coupling", "program": "dft", "known_error": "In our one test on a magnet of a 4d or 5d metal HSE06's gap was about 2 eV wider than the measured one, and in 44 magnetic insulators of 3d metals it missed by 0.7 eV on average."}, "notes": ["Spin–orbit coupling, which is left out, may narrow this gap.", "In our tests on 202 insulators with thallium, it took 0.15 eV off the gap in the median, and up to 1.0.", "An atomic sphere holds only a third to three quarters of a 4d or 5d ion's spin.", "Coordinates of k are in the reciprocal axes of the conventional cell.", "The remaining notes are on the crystal's structure and ground state.", "The gap in r²SCAN+U may be too narrow, but a U on Mo or W can also open a gap in a crystal that is really a metal.", "r²SCAN+U can choose the wrong magnetic order, or give one to a crystal that really has none."], "caution": "The crystal's structure or ground state is in some doubt; see the notes after the results.", "structure": {"cell": {"a": 5.446, "b": 9.051, "c": 6.053, "beta": 91.26}, "sites": [["Li", "2a", 0, 0, 0], ["Tl", "2b", 0, 0.3135, 0.5], ["Mo", "2a", 0, 0.6568, 0], ["F", "4c", 0.1308, 0.8234, 0.174], ["F", "4c", 0.1846, 0.5214, 0.1873], ["F", "4c", 0.1942, 0.143, 0.1788]], "relaxed_in": "r²SCAN+U (U = 2.7 eV on Mo)", "starting_structure": "a calculated one from the Alexandria database"}, "values": {"band_gap_eV": 2.32, "gap_type": "direct", "valence_top_at": "zone-boundary point k = (0, 1, 0.5)", "conduction_bottom_at": "zone-boundary point k = (0, 1, 0.5)", "least_direct_gap_eV": 2.32, "band_gap_with_spin_orbit_eV": null, "sizes_of_the_largest_moments_within_atomic_spheres_μB": {"Mo": 1.09}}, "ground_state": {"method": "r²SCAN+U", "program": "dft", "energy_above_hull_meV_per_atom": 24, "band_gap_eV": 2.01, "band_gap_with_spin_orbit_eV": 2.01, "magnetic_order": "ferromagnetic", "kind_of_order_is_decided_in_this_method": false}, "notes_on_the_results": {"notes": ["Both edges belong to the majority spin.", "The valence bands are as high at a point near k = (0.48, 0.03, 0.11), to within 0.01 eV.", "HSE06 with spin–orbit coupling isn't set up here for magnets. The change that the coupling makes in r²SCAN+U would leave a gap of 2.32 eV, but what it does to this partly filled shell there needn't hold in HSE06.", "The remaining notes are on the crystal's structure and ground state.", "The magnetic order is undecided, since the lowest states are too close to rank with confidence.", "The gap depends on the order: in r²SCAN+U and on the same k-points, another state, with opposed spins and no net moment, has a gap that is 0.13 eV wider."]}, "run_times": {"this_property": ["HSE06 single point with band energies, 2 runs (9 atoms, 48 k-points, bands at 5 k-points, spin-polarised): 25 to 54 s each on 16 vCPUs (Intel Xeon).", "PBEsol+U single point, 2 runs (9 atoms, 3×3×3 k-mesh, spin-polarised): 9 to 15 s each on 4 vCPUs (Intel Xeon).", "PBEsol+U search for the lowest filling of the orbitals (9 atoms, 3×3×3 k-mesh, spin-polarised, light settings): 41 s on 4 vCPUs (Intel Xeon).", "Together these used 25 vCPU-minutes."]}}